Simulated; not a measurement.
{"step": "SiI3N(CH3)2* → N(CH3)2* + SiI3*", "face": "ScSi(010)", "about": "Part of a network of reactions for the thermal atomic layer deposition of ScSi on itself. The slab was cut from the crystal at rev-vdW-DF2's lattice (a = 3.975, b = 9.870, c = 3.658 Å), and is 7.6 Å thick, with its lowest 50% of atoms held and Sc and Si outermost. In rev-vdW-DF2 it had the lowest surface energy of 26 endings of 9 low-index faces that aren't polar, each in its smallest cell, at chemical potentials midway between those of the film's equilibria with its two neighbouring solids. In rev-vdW-DF2's tests of this slab with Cl, CO and an adatom, a finer k-mesh than the energies' moved an energy of adsorption by up to 0.01 eV (0.6%), a wider cell (where the site was the same) by 0.007 eV (0.3%), and more held layers by 0.02 eV (1.1%), where the percentages are of those energies' mean size. Its low work function can bring the program's warning of density in the vacuum, but 7.5 Å more vacuum moved the energies of HN(CH₃)₂, CH₃ and Br by at most 0.001 eV (0.1% of their binding).", "method": "Plane-wave PAW DFT in our DFT code. rev-vdW-DF2 made the structures and vibrations, from starts that learned potentials proposed, and r²SCAN+rVV10, optB88-vdW and RPBE are single points on those structures. optB88-vdW is close kin to rev-vdW-DF2, so their agreement shows little, and RPBE has no dispersion, so it binds large fragments too weakly. A star marks what is adsorbed. Each fragment is alone in its cell on a clean face, where a film that grows is crowded and rough. Energies are electronic, with no zero-point energy unless they say so. The slab is Sc32Si32, with its lowest 32 atoms held, in a cell of 1.16 nm² by 27.5 Å, with a dipole correction. Its k-mesh is 2×2 shifted for structures and 3×3 for energies, which are extrapolated from a Gaussian smearing of 0.2 eV. Each energy had a search for lower electronic states. rev-vdW-DF2's also tested for a magnet, and the other methods have spin only where it found one. Wavenumbers are with the slab held still, so by the reduced mass the stretch of a bond to one of its atoms is too low, by up to about half where that atom is much the lighter. Reactants and products are each at their lowest found, and apart, from runs that aren't among those timed here. For a metal complex that any cycle doses, a whole silane, H2, O2, O3 and N2O, that is only among the forms in which it lands from the gas. Free molecules and solids were relaxed in rev-vdW-DF2 too, in cells and meshes of their own, and each method has one cutoff for them and the slab. Atoms count as bonded within 1.22 times the sum of their covalent radii plus 0.1 Å, and hollows of different stacking aren't told apart.", "search": "The learned potential PET-MAD began 36 scans and 80 guesses with the bonds half made, and refined the lowest. Another learned potential climbed from 32 copies of the lowest tops. DFT tried 4 of the lowest paths, and a lower one may exist. Moves between sites and conformers are taken to be faster than the step. One calculator jumped between all these structures, which is the likely cause of any warning on its trajectory's energy.", "known_errors": ["Against 15 barriers of small molecules on Ru, Rh, Ir and NiAl, derived from measurements (three are those of functionals that match molecular beams, one of them RPBE), the mean absolute error was 0.41 eV (46% of the mean size) in rev-vdW-DF2, 0.50 (55%) in r²SCAN+rVV10, 0.35 (39%) in optB88-vdW and 0.16 (18%) in RPBE. On average rev-vdW-DF2 put the 7 from the gas 0.56 eV (77%) too low, the 5 splittings on the surface 0.29 eV (31%) too low and the 3 recombinations 0.28 eV (22%) too high. In rev-vdW-DF2, 29 differences between them of over 0.2 eV (0.87 on average) were 58% off, and 86% had the right sign. So rev-vdW-DF2 missed our pass mark (0.2 eV and 25%, with differences under 50% off and 85% right in sign). RPBE met it. Trends between faces are barely tested. No measured case had a halogen, a precursor or a large ligand, or was on Mo or a silicide.", "A random 162 steps were searched again on PET-MAD alone, about three times as hard and from another seed. In rev-vdW-DF2 its top was over 0.1 eV lower (about 14% of a typical barrier) in 24, and that much higher in 11. Only 10 of the lower ones were converged saddles that lead to the products, and those were at most 0.5 eV lower.", "As a test of the program alone, VASP made r²SCAN+rVV10 single points on the same structures for 1099 steps of smaller fragments without spin. Its barriers differed from our DFT code's by a mean 0.004 eV (0.6% of their mean size), and by at most 0.03."], "outcome": "On the lowest proposed path DFT couldn't converge this step's saddle, so the barrier is only an estimate, which may be too high or too low. The top is no stationary point: DFT relaxed it with its reacting coordinates held where PET-MAD's path was highest, and with springs on any other bond within the adsorbate that was about to part. Its distances from the slab were held too, as a first relaxation slid away from that point or was otherwise unsound. ", "in_rev-vdW-DF2": {"apart": {"N(CH3)2*": "N to 2 Sc", "SiI3*": "I to 2 Sc; Si to 1 Sc; I to 1 Sc"}, "at_the_top": {"bonds_to_the_slab_Å": {"C1–Sc(s)": [2.73], "H2–Sc(s)": [2.26], "H8–Sc(s)": [2.27], "I13–Sc(s)": [3.05, 3.06]}, "own_bonds_Å": {"C1–N5": 1.46, "N5–C6": 1.46, "N5–Si10": 1.74, "Si10–I11": 2.55, "Si10–I12": 2.55, "Si10–I13": 2.96}, "bader_charge_e": -0.84, "bader_charges_e": {"C1": 0.28, "N5": -1.39, "C6": 0.28, "Si10": 1.41, "I11": -0.41, "I12": -0.43, "I13": -0.54}, "work_function_eV": {"clean": 2.93, "with_it": 4.2}, "d_band_centre_of_the_bonded_atoms_when_clean_eV": 1.38, "largest_move_of_a_slab_atom_Å": 0.13, "wavenumbers_cm-1": "8i 3i 16 18 27 34 37 52 81 84 117 141 150 171 234 276 330 356 409 452 657 941 1015 1069 1091 1181 1207 1351 1371 1403 1425 1490 1508 2647 2692 2816 2884 2973 2986"}}, "notes": ["SiI3N(CH3)2* has no energy, as it relaxed to SiN(CH3)2* + 3 I*."], "doubts": ["Some of these results are doubtful; see the notes after them."], "notes_on_the_results": {"doubts": ["On PET-MAD the molecule broke as it landed in 101 of 112 tries, so it probably also has a faster way to split than this one."]}, "run_times": ["a search for a fragment's poses with the learned potential PET-MAD (77 atoms): 989 s on 16 vCPUs (Intel Xeon).", "a search for a step's saddles with the learned potential PET-MAD (77 atoms): 4,387 s on 16 vCPUs (Intel Xeon).", "rev-vdW-DF2 search for a saddle and its ends in our DFT code, with the learned potential PET-MAD choosing the steps (77 atoms): 3,212 s on 16 vCPUs (Intel Xeon).", "rev-vdW-DF2 relaxation of a slab in our DFT code (64 atoms): 66 s on 16 vCPUs (Intel Xeon).", "rev-vdW-DF2 single point on a slab in our DFT code, with a search for lower electronic states, 3 runs (64 to 77 atoms): 44 to 479 s each on 16 vCPUs (Intel Xeon).", "r²SCAN+rVV10 single point on a slab in our DFT code, with a search for lower electronic states, 2 runs (64 to 77 atoms): 195 to 309 s each on 16 vCPUs (Intel Xeon).", "optB88-vdW single point on a slab in our DFT code, with a search for lower electronic states, 2 runs (64 to 77 atoms): 57 to 72 s each on 16 vCPUs (AMD EPYC, Intel Xeon).", "RPBE single point on a slab in our DFT code, with a search for lower electronic states, 2 runs (64 to 77 atoms): 38 to 54 s each on 16 vCPUs (AMD EPYC).", "searches for saddles and their ends with a learned potential, and not DFT (77 atoms): 38 s on one shared H100.", "rev-vdW-DF2 relaxation of a held top in our DFT code, with the learned potential PET-MAD choosing the steps (77 atoms): 80 s on 16 vCPUs (AMD EPYC).", "rev-vdW-DF2 force constants of an adsorbate by finite differences in our DFT code, 3 runs (77 atoms): 702 to 863 s each on 16 vCPUs (Intel Xeon)."]}